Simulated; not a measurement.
{"formula": "Tl2Te3", "space_group": "Cc", "property": "the gap and the moments in a hybrid functional", "method": {"name": "a hybrid functional, starting from the crystal as relaxed in r²SCAN+rVV10", "program": "dft", "settings": {"hybrid": "B3LYP"}, "run_in": "B3LYP", "as_run": ["The DFT code calculated the crystal as relaxed in r²SCAN+rVV10, with no atom moved, in B3LYP, which has 20% exact exchange at every range, with parameters fitted to molecules."], "in_general": "Bands and any moments are made self-consistent in the hybrid from the ground state's magnetic order, with atoms held and without spin–orbit coupling. The less a crystal screens, the more exact exchange it needs. In our tests against 125 nonmagnetic solids' measured gaps, HSE06 was mostly nearer where PBE0 gave under 5 eV, which averaged 0.5 too wide. PBE0 was nearer above. Beyond 6.5 eV both fell short. The DFT code gives the levels and the moments, and our own scripts find the band edges among them.", "caveats": ["Spin–orbit coupling, which is left out, may narrow this gap. In our tests on 202 insulators with thallium, pooled over methods from PBE and r²SCAN to hybrids and G₀W₀, it took 0.15 eV off the gap in the median, and up to 1.0."]}, "notes": ["The DFT code calculated the crystal as relaxed in r²SCAN+rVV10, with no atom moved, in B3LYP, which has 20% exact exchange at every range, with parameters fitted to molecules."], "structure": {"cell": {"a": 12.005, "b": 6.732, "c": 10.298, "beta": 123}, "sites": [["Tl", "4a", 0, 0.0127, 0], ["Tl", "4a", 0.0747, 0.4112, 0.7403], ["Te", "4a", 0.266, 0.2326, 0.5206], ["Te", "4a", 0.2852, 0.3537, 0.1375], ["Te", "4a", 0.3308, 0.0511, 0.8013]], "relaxed_in": "r²SCAN+rVV10", "starting_structure": "a calculated one from the Materials Project"}, "values": {"band_gap_by_B3LYP_in_eV": 1.14}, "notes_on_the_results": {"notes": ["Band gap (B3LYP): 1.14 eV, indirect, from a point near k = (0.42, 0, −0.56) to a point near k = (0, 0.44, 0). The least direct gap is 1.59 eV, at a point near k = (1, 0.17, 0). Spin–orbit coupling, which is left out, may narrow this gap. In our tests on 202 insulators with thallium, pooled over methods from PBE and r²SCAN to hybrids and G₀W₀, it took 0.15 eV off the gap in the median, and up to 1.0. r²SCAN+rVV10's own gap is 0.51 eV, and its least direct gap is 0.86 eV. Here k is in the reciprocal axes of the conventional cell."]}, "run_times": {"this_calculation": ["B3LYP single point (10 atoms, 48 k-points): 39 s on 16 vCPUs (AMD EPYC).", "B3LYP single point with band energies (10 atoms, 48 k-points, bands at 12 k-points): 6.0 min on 16 vCPUs (Intel Xeon).", "Together these used 1.8 vCPU-hours."]}}